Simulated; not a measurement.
{"formula": "Zr5NbC5", "space_group": "C2/m", "property": "relaxed structure and formation energy", "method": {"name": "r²SCAN", "program": "dft", "known_error": "On alloys and other crystals with few anions or none in our tests, it missed measured formation enthalpies by 0.05 eV per atom and volumes by 1.5% on average. Its competing phases and elements may have used any of our builds. Put on one zero, their energies agreed within 0.13 meV per atom in nine of ten, but about one magnetic run in fifty ended in another state."}, "notes": ["A learned potential took the relaxation's first steps, and DFT finished it. No distortion of lower symmetry was looked for, except any that an order of spins or orbitals brings, so the crystal may be unstable against one.", "The hull is built from a list of measured and predicted phases of these elements, in the same method. Most of those were relaxed by a learned potential and then loosely by DFT, which in a few left the potential's cell as it was.", "In our tests the cohesive energies of 22 transition metals missed by 0.4 eV per atom on average, and a compound carries its elements' errors in proportion.", "The states at the Fermi level are averaged over about 0.1 eV.", "A label such as Zr1 counts that element's sites, in the structure's order.", "The formation energy is relative to ω-Zr (lower in r²SCAN than its usual form), bcc Nb and graphite.", "Our list of phases has no other structure of this formula, so none was compared."], "structure": {"cell": {"a": 10.405, "b": 4.664, "c": 6.608, "beta": 108.45}, "sites": [["Zr", "2a", 0, 0, 0], ["Zr", "4i", 0.3252, 0, 0.1718], ["Zr", "4i", 0.3301, 0, 0.6549], ["Nb", "2c", 0, 0, 0.5], ["C", "2d", 0, 0.5, 0.5], ["C", "4i", 0.1635, 0, 0.8295], ["C", "4i", 0.1659, 0, 0.336]], "relaxed_in": "r²SCAN", "before_relaxation": {"source": "a calculated one from the Alexandria database", "space_group": "C2/m", "cell": {"a": 10.432, "b": 4.683, "c": 6.631, "beta": 108.5}, "sites": [["Zr", "2a", 0, 0, 0], ["Zr", "4i", 0.325, 0, 0.1714], ["Zr", "4i", 0.3302, 0, 0.6556], ["Nb", "2c", 0, 0, 0.5], ["C", "2d", 0, 0.5, 0.5], ["C", "4i", 0.1641, 0, 0.8298], ["C", "4i", 0.1658, 0, 0.3356]]}}, "values": {"formation_energy_eV_per_atom": -0.869, "energy_above_hull_meV_per_atom": 66, "cohesive_energy_eV_per_atom": 7.5, "band_gap_eV": 0.0, "states_at_fermi_level_per_eV_per_atom": 0.29, "unenhanced_sommerfeld_coefficient_mJ_per_K2_per_mol_of_atoms": 0.69, "density_g_per_cm3": 6.65, "volume_Å3_per_atom": 13.83, "magnetic_order": "none", "dimensions_of_bonding": 3, "is_polar": false, "nearest_neighbours_Å": {"Zr–C": 2.25, "Nb–C": 2.3}, "neighbours": {"Zr1": "4 C (2 at 2.32 and 2 at 2.34 Å), 10 Zr (2 at 3.21, 4 at 3.35 and 4 at 3.37 Å) and 2 Nb at 3.30 Å", "Zr2": "5 C (1 at 2.25, 2 at 2.33 and 2 at 2.35 Å), 10 Zr at 3.18 to 3.43 Å and 2 Nb at 3.31 Å", "Zr3": "5 C at 2.25 to 2.37 Å, 9 Zr at 3.18 to 3.43 Å and 3 Nb (1 at 3.26 and 2 at 3.28 Å)", "Nb": "6 C (2 at 2.30, 2 at 2.31 and 2 at 2.33 Å) and 12 Zr at 3.26 to 3.31 Å [NbC₆ octahedron]", "C1": "4 Zr (2 at 2.31 and 2 at 2.35 Å) and 2 Nb at 2.33 Å", "C2": "1 Nb at 2.30 Å and 5 Zr at 2.32 to 2.37 Å", "C3": "5 Zr (2 at 2.25, 2 at 2.33 and 1 at 2.34 Å) and 1 Nb at 2.31 Å"}, "lowest_mixture_of_other_formulas": [{"formula": "Zr6C5", "space_group": "C2/m", "share_of_atoms": 0.767, "formation_energy_eV_per_atom": -0.975, "structure_is_from": "Alexandria"}, {"formula": "Zr3Nb6C8", "space_group": "P-31m", "share_of_atoms": 0.206, "formation_energy_eV_per_atom": -0.828, "structure_is_from": "our own calculations"}, {"formula": "Nb2C", "space_group": "Pnma", "share_of_atoms": 0.027, "formation_energy_eV_per_atom": -0.591, "structure_is_from": "the Materials Project"}], "energy_above_that_mixture_meV_per_atom": 66}, "notes_on_the_results": {"notes": ["Through its 4 C, Zr1 shares edges with 2 Zr and 2 Nb, and corners with 12 Zr (Zr–C–Zr 92 to 180°). Through its 5 C, Zr2 shares edges with 6 Zr and 2 Nb, and corners with 7 Zr (Zr–C–Zr 93 to 180°) and 2 Nb. Through its 5 C, Zr3 shares edges with 5 Zr and 3 Nb, and corners with 9 Zr (Zr–C–Zr 92 to 180°). Through its 6 C, Nb shares edges with 12 Zr, and corners with 4 Zr and 2 Nb (Nb–C–Nb 180°).", "No lower state came from starting with parallel or opposed spins."]}, "run_times": {"relaxation_and_ground_state": ["The learned potential PET-MAD, first guess at the structure, which DFT may not use (11 atoms): 11 s on 4 vCPUs (Intel Xeon).", "r²SCAN single point, 12 runs: from 9 s (11 atoms, 240 k-points, light settings) to 34 s (22 atoms, 120 k-points, spin-polarised, light settings) on 4 vCPUs, summing to 4.2 min.", "r²SCAN relaxation (11 atoms, 240 k-points, 4 steps): 25 s on 4 vCPUs (Intel Xeon 6975P-C).", "r²SCAN single point with band energies (11 atoms, 288 k-points, bands at 451 k-points): 32 s on 4 vCPUs (AMD EPYC).", "Together these used 21 vCPU-minutes."]}}